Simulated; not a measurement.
{"formula": "Ti12CoIn3", "space_group": "P4/mmm", "property": "orbital make-up of the electronic states", "method": {"name": "r²SCAN, with Löwdin's projections of the states", "program": "our DFT code", "known_error": "In our tests on 61 crystals, our DFT code and VASP agreed within 0.05 eV on a centre and 1 point on a share nine times in ten, but another choice of orbitals often changes a share by 10 to 60% of itself, and typically moves a centre by 0.1 eV, or by 0.3 for an early metal's d and 0.7 for a metal's p."}, "notes": ["Our DFT code projects the states on free atoms' orbitals, made orthogonal by Löwdin's method, and our own script averages over energy, so counts and shares are approximate.", "A shell's centre is the mean energy of the middle 80% of its filled states, over all its element's atoms, and its marks are the means around their 10% and 90% points. Its count includes its share of the bonds, so a formally empty shell has one too.", "Energies are from the Fermi level, and states are counted down to −12 eV, or −17 for Ti 3d, In 5s and In 5p. A shell may have gaps between its marks, so its centre is a mean and needn't be a level. Weight in a distant band can pull a mark far out, and the centre too.", "Densities of states are of both spins, and are converged to about 5%, except beside narrow peaks and in dips. Those at the Fermi level are averaged over about 0.1 eV, so beside a steep edge they take in its tail.", "The rest of the states lies in shells that aren't named, such as most elements' outer s, or in no orbital, as between the atoms. Most metals' empty p shells aren't projected on, so their neighbours' counts and shares take in part of that weight.", "These states are calculated without spin–orbit coupling, which would split In 5p.", "The remaining notes are on the crystal's structure and ground state.", "r²SCAN puts the magnetic metals Cr, Fe and Co too low in energy beside many of their compounds, so one that has been made can seem unstable, most of all where that element is among its competing phases.", "r²SCAN can give a metal moments that are too large, or that the real one lacks, and can choose the wrong order."], "structure": {"cell": {"a": 4.328, "c": 15.274}, "sites": [["Ti", "1a", 0, 0, 0], ["Ti", "1b", 0, 0, 0.5], ["Ti", "2g", 0, 0, 0.2337], ["Ti", "4i", 0, 0.5, 0.1058], ["Ti", "4i", 0, 0.5, 0.3673], ["Co", "1c", 0.5, 0.5, 0], ["In", "1d", 0.5, 0.5, 0.5], ["In", "2h", 0.5, 0.5, 0.2367]], "relaxed_in": "r²SCAN", "starting_structure": "a calculated one from the Alexandria database"}, "values": {"filled_shells": {"Ti 3d": {"electrons_per_atom": 2.9, "centre_eV": -1.51, "lower_mark_eV": -3.2, "upper_mark_eV": -0.4}, "Co 3d": {"electrons_per_atom": 7.7, "centre_eV": -2.59, "lower_mark_eV": -3.5, "upper_mark_eV": -1.2}, "In 5s": {"electrons_per_atom": 1.2, "centre_eV": -6.37, "lower_mark_eV": -7.6, "upper_mark_eV": -3.7}, "In 5p": {"electrons_per_atom": 2.9, "centre_eV": -2.45, "lower_mark_eV": -4.6, "upper_mark_eV": -0.9}}, "states_at_the_fermi_level_per_eV_per_atom": 0.74, "mean_states_per_eV_per_atom_in_ranges_from_the_fermi_level": {"−1.5 to 0 eV": 0.99, "−0.3 to 0 eV": 0.67, "0 to 0.3 eV": 0.76, "0 to 1.5 eV": 1.21}, "shares_at_the_fermi_level_percent": {"Ti 3d": 83, "In 5p": 4, "Co 3d": 2, "the rest": 10}, "states_at_the_fermi_level_per_eV_per_atom_of_its_element": {"Ti 3d": 0.82, "Co 3d": 0.27, "In 5s": 0.015, "In 5p": 0.16}}, "ground_state": {"method": "r²SCAN", "program": "our DFT code", "energy_above_hull_meV_per_atom": 52, "magnetic_order": "ferrimagnetic"}, "notes_on_the_results": {"notes": ["Within 1.5 eV of the Fermi level the density of states, per eV and atom and averaged over about 0.1 eV, is highest (1.67) at +1.40 eV. Within 1.5 eV of the Fermi level it is lowest (0.64) at −0.35 eV."]}, "run_times": {"this_property": ["Our DFT code, r²SCAN single point with density of states (16 atoms, 192 k-points, 1,125-point k-mesh for the density of states, spin-polarised): 58 s on 16 vCPUs (AMD EPYC)."]}}